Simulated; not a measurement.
{"formula": "K3Sr2BiO6", "space_group": "C2/m", "property": "refractive index and optical absorption", "method": {"name": "r²SCAN by independent particles, moved to HSE06's gap, without excitons, local fields, phonons or spin–orbit coupling", "program": "dft", "known_error": "In our tests on 54 crystals with direct gaps over 1.2 eV, it missed the refractive index measured below the gap by 3% on average, while Abbe numbers were about a quarter too high, and absorption near the edge was often only half the measured."}, "notes": ["If p, d or f levels of Bi form a band edge, spin–orbit coupling mixes them, which can brighten a weak or forbidden transition, though not one that parity forbids.", "The onsets share the error of HSE06's gap. In our tests on 150 semiconductors to which it gave 1 to 4 eV, HSE06 missed the measured gap by 0.3 eV on average, and was up to about 1 eV too narrow in ionic ones.", "The remaining notes are on the crystal's structure and ground state.", "The gap in r²SCAN is typically 20 to 30% too narrow, by our tests."], "values": {"refractive_index_at_long_wavelengths": 1.85, "electronic_permittivity": 3.41, "refractive_index_at_589_nm": 1.91, "refractive_index_at_589_nm_by_polarisation": {"perpendicular to the ab plane": 1.87, "along a": 1.93, "along b": 1.93}, "birefringence_at_long_wavelengths": 0.049, "birefringence_at_589_nm": 0.06, "abbe_number": 16, "onset_of_direct_absorption_at_1_per_μm_eV": 3.36, "onset_above_band_gap_eV": 0.25, "onset_of_direct_absorption_at_10_per_μm_eV": 3.7, "direct_absorption_at_589_nm_per_μm": 0, "efficiency_of_an_ideal_solar_cell_0.5_μm_thick_by_direct_absorption_percent": 1.8}, "structure": {"cell": {"a": 6.218, "b": 10.76, "c": 6.535, "beta": 108.7}, "sites": [["K", "2a", 0, 0, 0], ["K", "4g", 0, 0.3344, 0], ["Sr", "4h", 0, 0.1668, 0.5], ["Bi", "2d", 0, 0.5, 0.5], ["O", "4i", 0.2765, 0, 0.6941], ["O", "8j", 0.2102, 0.3553, 0.696]], "relaxed_in": "r²SCAN", "starting_structure": "a guess, made by putting other elements into another crystal's structure, and relaxing or resizing it with learned potentials"}, "ground_state": {"method": "r²SCAN", "program": "dft", "energy_above_hull_meV_per_atom": 0, "magnetic_order": "none"}, "notes_on_the_results": {"notes": ["Every transition is moved up by 1.01 eV, which makes the least direct gap 3.12 eV, as in HSE06. That is also its band gap, to within 0.02 eV.", "The transition across r²SCAN's least direct gap, at Γ, is forbidden or nearly so: its Kane energy 2|p|²/m is under 0.01 eV. The first transition at that point whose mean Kane energy is 1 eV or more lies 0.24 eV higher.", "The polarisations' onsets lie close together: their spread, from where one reaches 1 per μm to where all do, is 0.02 eV.", "Up to 10 eV, the mean ε₂, smoothed by 0.1 eV, has peaks of 2.6 at 4.2 eV, 7.8 at 6.7 eV and 5.0 at 9.1 eV.", "Sunlight (AM1.5G) offers 1.3 mA/cm² above the band gap of 3.10 eV, of which a film 500 nm thick on a mirror, with no reflection at its front, absorbs 0.7. With only the radiative loss of a perfect absorber with that gap, a film's efficiency would be 1.8%."]}, "run_times": {"this_property": ["HSE06 single point with band energies (12 atoms, 45 k-points, bands at 8 k-points): 13 s on 16 vCPUs (AMD EPYC).", "r²SCAN single point with independent-particle optics (12 atoms, 84 k-points, 101 bands, k·p interpolation between the k-points): 74 s on 4 vCPUs (Intel Xeon).", "r²SCAN single point with independent-particle optics (12 atoms, 84 k-points, 1 k-point for the optics, 29 empty bands): 22 s on 4 vCPUs (Intel Xeon).", "Together these used 9.9 vCPU-minutes."]}}